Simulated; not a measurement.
{"formula": "Y2Cu2Ag", "space_group": "Cmmm", "property": "optical response and colour of a metal", "method": {"name": "r²SCAN", "program": "dft", "known_error": "In our tests on 21 metals, its reflectance near 633 nm missed the measured one by 4 percentage points in the median, but by 19 to 28 in copper, TiN and AuAl₂, and in an earlier test by 38 in VN."}, "notes": ["The spectrum is that of independent particles, without local fields or spin–orbit coupling. The free electrons' damping isn't calculated, but taken as 0.1 eV. The transitions between bands are smeared by 0.1 eV, and their lifetimes, which would smooth peaks and dips, are left out.", "A reflectance is a flat surface's at normal incidence, and the colour is that of its mirror reflection in daylight. They and ε are means over polarisations. The film is free-standing and has that mean ε, and the sunlight is AM1.5G. The sphere is far smaller than the wavelength, and a value for a range is a mean over photon energy. The dip is the lowest clear local minimum from 390 to 750 nm, and its place is only rough.", "r²SCAN puts the filled d bands of Cu and Ag too high, so any transitions from them begin too low, in a true metal by some tenths of an eV.", "The lowest plasmon is taken as the first energy at which ε₁ rises through zero with an ε₂ under 2, or under 5 if that zero is sharp. The strongest peak of energy loss can lie far higher. Over 8 eV ε₁ often grazes zero, so the plasmon can be many eV wide, and another zero could have counted. Its energy hasn't been tested against measurement."], "values": {"unscreened_plasma_energy_of_free_electrons_eV": 4.48, "least_unscreened_plasma_energy_over_polarisations_eV": 3.91, "polarisation_of_plasmon_and_onset": "along a", "lowest_plasmon_eV": 11.81, "interband_onset_eV": null, "reflectance_percent": {"450 nm": 41, "550 nm": 50, "633 nm": 64, "650 nm": 67}, "permittivity_at_633_nm": {"ε1": -7.7, "ε2": 8.3}, "dip_in_reflectance": {"wavelength_nm": 430, "reflectance_percent": 39}, "interband_ε2": {"0.5 eV": 61, "0.75 eV": 64, "1 eV": 45, "1.25 eV": 25, "1.5 eV": 15, "2 eV": 7.9, "3 eV": 8.5, "5 eV": 6.2}, "plasmonic_quality_−ε1/ε2_at_633_nm": 0.92, "colour_CIELAB": {"L*": 77, "a*": 7, "b*": 12, "C*": 14}, "sunlight_absorbed_by_an_opaque_piece_percent": 35, "daylight_through_a_10_nm_film_percent": 46, "width_of_hyperbolic_range_eV": 0.0, "absorption_of_a_small_sphere_in_water_um2_per_um3": {"400 to 700 nm": 29, "700 to 1350 nm": 4.6}, "mean_interband_ε2_from_800_to_2500_nm": 42}, "structure": {"cell": {"a": 4, "b": 14.072, "c": 3.617}, "sites": [["Y", "4i", 0, 0.1269, 0], ["Cu", "4j", 0, 0.2989, 0.5], ["Ag", "2c", 0.5, 0, 0.5]], "relaxed_in": "r²SCAN", "starting_structure": "a calculated one from the Alexandria database"}, "ground_state": {"method": "r²SCAN", "program": "dft", "energy_above_hull_meV_per_atom": 7, "magnetic_order": "none"}, "notes_on_the_results": {"notes": ["The free electrons' plasma energy is 4.48 eV (5.1 along a, 3.9 along b and 4.4 along c). The plasmon is given for light polarised along a, where the crystal conducts best. That polarisation's ε₁ first rises through zero at 4.45 eV, but with an ε₂ of 4.5 that is too damped to count as a plasmon. With such a loss a zero counts only if its width is under a fifth of its energy, and this one's width is 1.45 eV. The lowest zero that is sharp, or has little loss, is the plasmon at 11.81 eV.", "Up to 8 eV, the mean ε₂ of the transitions between bands has a local peak of 6.2 at 5.0 eV. For light polarised along a, the ε₂ of the transitions between bands is already over 1 at 0.3 eV, the lowest energy that is looked at, so no onset is given. A clear window, in which it stays under 1 just above the plasmon, is looked for only where the plasmon lies under 5 eV.", "At 633 nm, depending on the polarisation, it reflects 63% along a, 68% along b and 63% along c, a contrast of 5 points.", "The absorption of a small sphere of it in water has no strong, clear peak between 0.5 and 5 eV, but rises to 65 μm² per μm³ by 5 eV. The sphere's plasmon needs ε₁ near −3.5 and a small ε₂.", "From 3.94 eV to 5.60 eV, ε₁ is negative for one polarisation and positive for another, and that is the widest of several such stretches. But to count as hyperbolic it has to be larger in size than ε₂ in both, and no such range is 0.05 eV wide. Within that stretch it comes nearest at 4.48 eV, where ε is 0.16 + 4.5i along a, 1.1 + 5.0i along b and −1.2 + 5.5i along c."]}, "run_times": {"this_property": ["r²SCAN single point with independent-particle optics (5 atoms, 576 k-points, 40 empty bands, k·p interpolation between the k-points): 16 min on 4 vCPUs (AMD EPYC)."]}}